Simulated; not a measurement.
{"material": "amorphous SiO₂/largely crystalline HfO₂ with an oxide layer of Pm, at 10.9×10¹⁴ cations/cm²", "family": "thinner and thicker dipole layers between amorphous silica and largely crystalline hafnia", "design": {"dopant": "Pm", "codopant": null, "share": 50, "cations": 12}, "added_cations_1e14_per_cm2": {"Pm": 10.88}, "method": "Learned potentials made this structure. NEP89 quenched the two films, and PET-MAD relaxed them, and then, with every mass set to 25 u, melted the middle of the stack at 5000 K, held it at 3200 K for 4.5 ps, cooled it to 1400 K in 9 ps and then to 100 K, and relaxed it. r²SCAN in our DFT code at 500 eV (PAW, Γ point, dipole correction) then relaxed it for up to 12 steps, towards 0.12 eV/Å. Atoms tagged 0 stayed where the potentials put them, and those tagged 2 moved as one body. The undoped stacks' and crystalline oxides' values were calculated beforehand in our DFT code, with the same PAW files. A threshold shift is the vacuum step of a blank, which is the same stack with a layer of HfO₂, less this stack's. The learned potential is poor for open 4f shells, so it melted La in place of Pm, and only the DFT relaxation tells the two apart. There Pm is trivalent, with its 4f electrons held in the core, so their levels are left out of the gap. The blank's layer has as many cations as this one. What HSE06 adds to the blank is taken from a blank with eight. No cell was tested for whether bonds still join the silica to the hafnia.", "check_against_measurements": "At this dose the method failed its check. With La, Al and Y, mean shifts from the blank were 0.37 V off, where predicting no shift gives 0.29, though the three came out in the measured order. From the stack with no layer, which wasn't the check's zero, they were 0.20 V off. The measured values were interpolated or scaled from other doses, and the other elements and quantities are unchecked at this one. No measured shift was compared for Pm.", "limits": "There is no silicon channel, gate metal or fixed charge, and the layer was put at the interface by hand. The potentials have no explicit long-range electrostatics. PET-MAD's energies favour large dipoles more than r²SCAN's do, so it probably exaggerates differences between layers. The slab's free faces can set its gap. The melt's height is fixed by an assumed volume for each oxide, which the added thickness mostly repeats.", "note": "This is one small glass. Its step scatters from glass to glass by 0.6 to 1.2 V, depending on the layer, so only the mean of many is a prediction. A state's shares are as our DFT code divides it among the atoms, and another division would give other shares.", "caution": "Some of these results are doubtful; see the notes after them.", "zero_of_the_shifts": "The blank only adds HfO₂ to HfO₂, which should shift nothing, yet its vacuum step lies 0.41 ± 0.05 V from that of the stack with no layer, for an unknown cause. So the zero of these shifts is unsure by about that much, and those from the blank were mostly more negative than the measured ones.", "threshold_shift_of_all_cells_V": {"mean": -0.833, "standard_error": 0.078, "cells": 128, "mean_from_the_stack_with_no_layer": -0.423}, "r2SCAN": {"vacuum_step_hafnia_less_silica_eV": -0.56, "slab_gap_eV": 4.162, "highest_filled_state_shares": {"O": 0.94, "Si": 0.0, "Hf": 0.02, "Pm": 0.03}, "lowest_empty_state_shares": {"O": 0.68, "Si": 0.13, "Hf": 0.01, "Pm": 0.18}, "threshold_shift_V": -1.718, "largest_force_left_eV_per_angstrom": 0.172, "dopants": {"Pm": {"effective_coordination_number": 5.47, "oxygen_bond_angstrom": 2.362, "share_of_its_oxygens_on_Si": 0.42, "share_of_its_oxygens_on_Hf": 0.42}}, "Si_O_Si_bridges": 42, "oxygens_on_one_Si": 12, "O_O_bonds": 0}, "structure_from_the_learned_potentials": {"cell_angstrom": [10.5, 10.5, 31.0], "elements": "O O O Si O O Si O O Si Si Si O O Si Si O Si O Si O Si Si Si O O Si O Si O O O Si Si O O Si O O Si O O Si O O O O O O O O O O Si O Si Si O O Si O O O O O O O O Si O O O O Hf Hf O O O O O O O O Hf Hf O O Hf O O O Hf O O O O Hf Hf O O O O Hf O Hf O O O Hf O Hf Hf O O O O O Hf Hf Hf O O O Hf Hf O O Hf O Hf O O O Hf O Hf O O O O Hf O Hf O O O Pm O O O O Pm O O O O Pm Pm O Pm Pm O O Pm Pm Pm O Pm Pm O O Pm O O", "tags": "011011110011110001000010000011011101011110111101000011001110011110001010212112212221211212111111112222111222212212111221122122111222221121122211111111111111111111111111111111", "positions_angstrom": [[9.99, 1.163, 5.409], [7.132, 0.638, 11.176], [5.046, 9.105, 21.918], [6.334, 0.602, 7.199], [9.974, 7.894, 9.35], [7.371, 4.991, 12.944], [8.484, 5.005, 11.836], [0.684, 9.173, 11.704], [8.33, 4.993, 7.901], [7.31, 4.896, 9.165], [0.054, 1.503, 9.253], [4.335, 8.691, 9.892], [7.93, 8.907, 10.421], [9.916, 4.33, 12.224], [10.016, 8.405, 7.789], [2.273, 7.023, 7.019], [2.165, 5.665, 6.121], [6.777, 4.857, 16.725], [5.89, 4.426, 8.485], [10.462, 2.546, 6.198], [2.137, 4.033, 8.19], [7.879, 7.685, 5.975], [4.171, 0.822, 11.299], [8.198, 4.75, 6.284], [9.816, 9.944, 7.288], [5.176, 10.099, 6.647], [4.969, 8.501, 6.869], [7.59, 0.715, 6.18], [8.245, 0.175, 15.021], [7.336, 6.504, 9.589], [8.616, 7.689, 7.413], [5.118, 0.852, 12.685], [0.629, 3.931, 11.242], [8.572, 7.455, 10.119], [2.608, 6.528, 8.544], [7.934, 4.193, 10.474], [9.007, 10.452, 5.963], [4.77, 10.299, 10.206], [3.532, 4.844, 10.415], [7.837, 10.448, 9.911], [2.751, 0.194, 11.782], [3.49, 7.952, 6.424], [3.542, 3.764, 11.644], [8.929, 6.619, 11.506], [9.185, 0.751, 9.635], [6.296, 9.132, 13.104], [8.546, 9.016, 5.212], [1.961, 3.669, 12.162], [6.987, 0.029, 8.564], [0.841, 7.789, 7.068], [8.214, 6.169, 5.442], [1.482, 3.083, 5.837], [7.988, 3.78, 16.795], [6.646, 0.088, 12.606], [6.249, 7.796, 6.131], [5.566, 3.624, 7.086], [2.339, 5.166, 9.345], [6.224, 5.383, 18.212], [1.209, 0.397, 9.556], [2.477, 4.132, 6.605], [10.492, 2.224, 7.781], [6.907, 0.476, 15.943], [4.793, 7.728, 11.062], [2.7, 8.853, 9.872], [4.371, 4.15, 12.962], [5.664, 2.043, 7.399], [4.088, 3.887, 6.458], [4.992, 8.235, 8.457], [1.729, 9.85, 10.723], [6.736, 4.058, 6.038], [0.978, 5.168, 10.24], [9.41, 3.754, 5.854], [3.558, 0.51, 23.774], [9.105, 0.755, 21.666], [2.145, 5.767, 24.259], [3.519, 6.084, 16.955], [0.285, 0.414, 20.554], [8.766, 2.268, 25.739], [8.768, 9.264, 25.74], [2.385, 5.81, 22.111], [1.03, 0.517, 23.974], [6.281, 4.018, 23.974], [0.708, 9.268, 25.786], [6.358, 5.702, 20.366], [10.062, 0.516, 25.366], [0.668, 6.249, 18.386], [10.404, 2.198, 18.236], [2.146, 9.266, 24.26], [1.68, 3.665, 16.272], [8.767, 5.768, 25.741], [7.717, 7.356, 20.12], [9.05, 4.058, 21.616], [10.222, 2.45, 21.76], [7.685, 2.289, 22.16], [7.615, 5.74, 22.116], [4.915, 2.311, 21.955], [3.793, 7.494, 21.614], [6.335, 2.352, 20.482], [8.809, 7.511, 23.782], [3.516, 9.264, 25.732], [8.81, 0.512, 23.783], [0.708, 2.268, 25.787], [1.445, 9.338, 20.099], [2.41, 9.248, 22.122], [1.083, 5.945, 20.368], [6.282, 0.519, 23.974], [3.557, 4.014, 23.776], [1.029, 4.017, 23.971], [4.81, 7.517, 25.361], [0.035, 7.94, 20.666], [7.398, 9.268, 24.267], [2.144, 2.268, 24.259], [8.005, 9.319, 21.948], [5.956, 2.267, 25.788], [4.92, 5.778, 21.839], [3.932, 1.296, 15.62], [2.402, 4.266, 20.043], [4.809, 0.516, 25.36], [10.062, 4.016, 25.365], [1.102, 2.438, 20.04], [2.411, 2.225, 21.842], [1.031, 7.516, 23.973], [6.283, 7.518, 23.976], [3.683, 4.009, 21.671], [4.81, 4.016, 25.36], [5.956, 5.766, 25.788], [6.397, 9.451, 18.403], [6.47, 9.103, 20.365], [1.245, 9.695, 18.122], [7.396, 2.268, 24.266], [3.515, 2.265, 25.73], [3.516, 5.768, 25.731], [0.709, 5.766, 25.786], [10.062, 7.516, 25.365], [10.412, 4.174, 19.908], [8.943, 7.4, 21.696], [3.559, 7.512, 23.775], [5.046, 4.015, 20.122], [10.16, 5.749, 21.858], [8.807, 4.015, 23.783], [7.397, 5.768, 24.268], [5.956, 9.269, 25.787], [3.938, 0.43, 21.715], [5.218, 7.47, 19.923], [4.076, 7.219, 14.236], [2.557, 2.046, 18.537], [4.461, 0.405, 18.044], [5.427, 4.136, 16.058], [0.271, 2.651, 10.366], [2.521, 7.476, 19.995], [5.936, 2.2, 18.404], [5.614, 7.552, 17.231], [1.555, 9.496, 15.006], [4.005, 2.372, 10.914], [7.998, 0.909, 20.043], [7.649, 4.007, 20.161], [5.674, 2.369, 14.697], [10.278, 4.473, 17.35], [3.125, 10.431, 19.972], [8.134, 1.472, 17.792], [5.813, 6.814, 12.85], [5.529, 0.466, 20.395], [0.973, 6.555, 15.07], [1.285, 1.177, 16.581], [2.815, 5.223, 14.819], [3.733, 9.575, 14.384], [3.96, 9.048, 16.641], [0.032, 8.243, 13.711], [1.847, 7.78, 16.979], [7.063, 6.229, 15.937], [9.444, 1.005, 15.746], [3.855, 4.004, 18.031], [8.73, 9.194, 14.671], [7.628, 0.916, 13.623]]}, "structure_after_r2SCAN": {"cell_angstrom": [10.5, 10.5, 31.0], "elements": "O O O Si O O Si O O Si Si Si O O Si Si O Si O Si O Si Si Si O O Si O Si O O O Si Si O O Si O O Si O O Si O O O O O O O O O O Si O Si Si O O Si O O O O O O O O Si O O O O Hf Hf O O O O O O O O Hf Hf O O Hf O O O Hf O O O O Hf Hf O O O O Hf O Hf O O O Hf O Hf Hf O O O O O Hf Hf Hf O O O Hf Hf O O Hf O Hf O O O Hf O Hf O O O O Hf O Hf O O O Pm O O O O Pm O O O O Pm Pm O Pm Pm O O Pm Pm Pm O Pm Pm O O Pm O O", "tags": "011011110011110001000010000011011101011110111101000011001110011110001010212112212221211212111111112222111222212212111221122122111222221121122211111111111111111111111111111111", "positions_angstrom": [[9.99, 1.163, 5.409], [7.115, 0.719, 11.077], [4.991, 9.74, 21.396], [6.334, 0.602, 7.199], [9.966, 7.896, 9.346], [7.206, 5.135, 12.924], [8.365, 5.068, 11.861], [0.636, 9.263, 11.622], [8.33, 4.993, 7.901], [7.31, 4.896, 9.165], [0.067, 1.502, 9.248], [4.39, 8.783, 9.893], [7.939, 8.928, 10.437], [9.788, 4.348, 12.22], [10.016, 8.405, 7.789], [2.273, 7.023, 7.019], [2.165, 5.665, 6.121], [6.74, 5.582, 16.198], [5.89, 4.426, 8.485], [10.462, 2.546, 6.198], [2.137, 4.033, 8.19], [7.879, 7.685, 5.975], [4.117, 0.958, 11.169], [8.198, 4.75, 6.284], [9.816, 9.944, 7.288], [5.176, 10.099, 6.647], [4.969, 8.501, 6.869], [7.59, 0.715, 6.18], [8.32, 0.921, 14.824], [7.349, 6.517, 9.542], [8.616, 7.689, 7.413], [5.073, 1.066, 12.539], [0.498, 3.964, 11.223], [8.554, 7.469, 10.114], [2.608, 6.528, 8.544], [7.86, 4.213, 10.506], [9.007, 10.452, 5.963], [4.694, 10.456, 10.053], [3.417, 4.963, 10.441], [7.854, 10.45, 9.893], [2.748, 0.267, 11.73], [3.49, 7.952, 6.424], [3.403, 3.856, 11.629], [8.856, 6.659, 11.52], [9.223, 0.705, 9.608], [6.38, 9.497, 13.224], [8.546, 9.016, 5.212], [1.834, 3.726, 12.131], [6.987, 0.029, 8.564], [0.841, 7.789, 7.068], [8.214, 6.169, 5.442], [1.482, 3.083, 5.837], [8.125, 4.738, 16.309], [6.637, 0.405, 12.564], [6.249, 7.796, 6.131], [5.566, 3.624, 7.086], [2.253, 5.189, 9.337], [6.219, 6.058, 17.697], [1.267, 0.431, 9.499], [2.477, 4.132, 6.605], [10.492, 2.224, 7.781], [7.034, 1.304, 15.783], [5.003, 7.976, 11.101], [2.74, 8.839, 9.927], [4.215, 4.249, 12.948], [5.664, 2.043, 7.399], [4.088, 3.887, 6.458], [4.992, 8.235, 8.457], [1.743, 9.882, 10.683], [6.736, 4.058, 6.038], [0.85, 5.173, 10.177], [9.41, 3.754, 5.854], [3.489, 1.195, 23.22], [9.043, 1.448, 21.087], [2.077, 6.452, 23.705], [3.451, 6.628, 16.622], [0.262, 1.12, 20.04], [8.698, 2.953, 25.185], [8.7, 9.949, 25.186], [2.314, 6.496, 21.555], [0.962, 1.202, 23.42], [6.213, 4.703, 23.42], [0.64, 9.953, 25.232], [6.306, 6.35, 19.859], [9.994, 1.201, 24.812], [0.519, 6.956, 17.894], [10.466, 2.986, 17.718], [2.078, 9.952, 23.706], [1.883, 4.229, 15.89], [8.699, 6.453, 25.187], [7.651, 8.008, 19.588], [8.999, 4.744, 21.071], [10.166, 3.137, 21.239], [7.624, 2.962, 21.614], [7.553, 6.411, 21.571], [4.847, 2.978, 21.405], [3.712, 8.149, 21.058], [6.281, 3.026, 19.949], [8.741, 8.196, 23.228], [3.448, 9.95, 25.178], [8.742, 1.197, 23.229], [0.639, 2.953, 25.233], [1.397, 10.041, 19.583], [2.353, 9.93, 21.579], [0.994, 6.627, 19.843], [6.214, 1.204, 23.42], [3.488, 4.699, 23.222], [0.96, 4.702, 23.417], [4.741, 8.202, 24.807], [-0.009, 8.642, 20.162], [7.329, 9.953, 23.713], [2.076, 2.953, 23.705], [7.951, 10.023, 21.365], [5.887, 2.952, 25.234], [4.855, 6.446, 21.335], [3.904, 1.719, 15.286], [2.361, 4.945, 19.47], [4.741, 1.201, 24.806], [9.994, 4.701, 24.811], [1.06, 3.161, 19.537], [2.351, 2.917, 21.316], [0.963, 8.201, 23.419], [6.214, 8.203, 23.422], [3.621, 4.685, 21.126], [4.741, 4.702, 24.806], [5.888, 6.452, 25.234], [6.242, 9.983, 17.902], [6.388, 9.707, 19.837], [1.171, 10.362, 17.628], [7.328, 2.953, 23.712], [3.446, 2.95, 25.176], [3.448, 6.453, 25.177], [0.641, 6.451, 25.232], [9.993, 8.201, 24.811], [10.359, 4.876, 19.423], [8.888, 8.094, 21.149], [3.49, 8.198, 23.221], [4.998, 4.697, 19.609], [10.087, 6.45, 21.344], [8.738, 4.7, 23.229], [7.328, 6.453, 23.714], [5.888, 9.954, 25.233], [3.92, 1.074, 21.171], [5.128, 8.07, 19.397], [4.061, 7.73, 14.027], [2.6, 2.618, 18.108], [4.524, 1.011, 17.586], [5.461, 4.692, 15.616], [0.201, 2.65, 10.37], [2.44, 8.151, 19.413], [5.847, 2.92, 17.885], [5.408, 8.114, 16.888], [1.514, 9.849, 14.709], [3.864, 2.502, 10.826], [8.025, 1.72, 19.424], [7.602, 4.663, 19.606], [5.588, 2.858, 14.361], [10.467, 5.226, 16.688], [3.192, 10.958, 19.426], [8.186, 2.582, 17.329], [5.99, 7.26, 13.016], [5.564, 1.118, 19.898], [0.846, 6.92, 14.944], [1.312, 1.811, 16.259], [2.844, 5.803, 14.558], [3.664, 10.03, 14.158], [3.842, 9.611, 16.353], [-0.052, 8.697, 13.674], [1.837, 8.381, 16.671], [6.78, 6.962, 15.331], [9.519, 1.853, 15.39], [3.883, 4.514, 17.576], [8.822, 9.934, 14.539], [7.532, 1.479, 13.416]]}, "notes_on_the_results": {"known_limit": "Where our DFT code holds a lanthanide's 4f shell in the core, it uses pslibrary's PAW files with an added f projector. That projector was set by agreement with VASP, so a repeat in VASP isn't wholly independent. "}, "run_times": ["melt and quench of 2 cells with the learned potential PET-MAD, 64 runs (174 atoms): 4,081 to 6,000 s each on 4 vCPUs (AMD EPYC).", "r²SCAN relaxation in our DFT code, 128 runs (174 atoms): 169 to 997 s each on 16 vCPUs (AMD EPYC, Intel Xeon).", "HSE06 single point in our DFT code, 4 runs (174 atoms): 548 to 1,548 s each on 16 vCPUs (AMD EPYC, Intel Xeon)."]}